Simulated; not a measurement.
{"formula": "K2GeSe3", "space_group": "P-1", "property": "point defect", "of": {"defect": "As on Se's site", "site": ["Se", "2i", 0.2761, 0.9552, 0.4705]}, "method": {"name": "r²SCAN+rVV10 supercell at one k-point, searched from several starting structures in PBEsol, corrected for its size, and set against HSE06's band edges", "program": "VASP 6.6.1, with our DFT code for the band edges and the permittivity, and pydefect 0.10.1 for the correction", "known_error": "Twenty-four acceptors' levels were 0.26 eV from measured ones on average, and mostly too deep; formation energies were 0.5 eV off for Schottky and Frenkel pairs, nearly all in halides, and a like calculation of neutral oxygen vacancies was 0.8 eV off."}, "notes": ["Charges from +3 to −1 were calculated, in a supercell of 48 atoms whose images lie 11.6 Å apart. There, at one mean-value k-point, away from Γ, VASP relaxed 18 defect structures with PBEsol, and then, with r²SCAN+rVV10, the best at each charge that the defect held. A relaxation stops, often at its first step in the second functional, once it is predicted to gain under 4 meV more in the first or 8 meV in the second, and that gain is counted. One that runs out of steps may have up to 50 meV left. The size correction (after Kumagai and Oba) uses a static permittivity of 6.7 to 8.1 by axis. Of three sites it is on the one that is lowest at a charge of −1, by 0.81 and 0.84 eV in PBEsol. Its other charges were started only there, and on another site its levels may differ.", "The remaining notes are on the crystal's structure and ground state.", "The gap in r²SCAN+rVV10 is typically 20 to 30% too narrow, by our tests."], "caution": "Some of these results are doubtful; see the notes after them.", "values": {"host_band_gap_eV": 2.67, "stable_charges": [1, 0, -1], "transition_levels": [{"charges": "+1/0", "above_valence_band_eV": 0.76, "below_conduction_band_eV": 1.9}, {"charges": "0/-1", "above_valence_band_eV": 1.37, "below_conduction_band_eV": 1.29}], "formation_energy_with_fermi_level_at_valence_band_top_eV": {"+3": 0.8, "+1": 0.4, "0": 1.16, "-1": 2.54}, "formation_energy_with_fermi_level_in_mid_gap_eV": 1.16, "growth_for_these_energies": {"favours_the_defect": "most", "chemical_potentials_from_elements_at_0_K_eV": {"As": 0.0, "Se": -0.5}, "in_equilibrium_with": ["elemental As", "solid K₄Ge₂Se₅ (structure by analogy)"]}, "unpaired_electrons": {"+1": 0, "0": 1, "-1": 0}, "capture_of_a_carrier": {"charge_before": -1, "captures": "hole", "zero_phonon_line_eV": 1.37, "relaxation_energy_eV": 0.43, "mean_phonon_energy_meV": 22, "huang_rhys_factor": 19.7, "classical_barrier_to_nonradiative_capture_eV": 0.51, "emission_peak_if_radiative_eV": 0.94, "emission_width_at_300_K_eV": 0.36}}, "structure": {"cell": {"a": 6.811, "b": 7.371, "c": 8.497, "alpha": 74.47, "beta": 72.64, "gamma": 66.77}, "sites": [["K", "2i", 0.1004, 0.2023, 0.1176], ["K", "2i", 0.3563, 0.5368, 0.3146], ["Ge", "2i", 0.3594, 0.0596, 0.6872], ["Se", "2i", 0.1564, 0.3874, 0.716], ["Se", "2i", 0.2761, 0.9552, 0.4705], ["Se", "2i", 0.3708, 0.8132, 0.921]], "relaxed_in": "r²SCAN+rVV10", "starting_structure": "a calculated one from the Materials Project"}, "ground_state": {"method": "r²SCAN+rVV10", "program": "our DFT code", "energy_above_hull_meV_per_atom": 0, "magnetic_order": "none"}, "notes_on_the_results": {"notes": ["Aligned by the mean electrostatic potential, HSE06's valence-band top lies 0.32 eV below r²SCAN+rVV10's, and its conduction-band bottom 0.32 eV above r²SCAN+rVV10's, whose gap is 2.03 eV with the supercell's settings. Unless it is said below, a deep level stays put while those edges move, so its depth changes by that edge's shift.", "At a charge of −1, it has 2 Ge at 2.42 Å and 2 K at 3.31 to 3.36 Å, where Se had 2 Ge at 2.42 to 2.46 Å and 2 K at 3.35 to 3.46 Å. At a charge of 0, with one unpaired electron and 62% of the atoms' spin on one As, it has 2 Ge at 2.44 Å and 2 K at 3.44 Å, where Se had 2 Ge at 2.42 to 2.46 Å and 2 K at 3.35 to 3.46 Å. At a charge of +1, it has 2 Ge at 2.42 to 2.55 Å, 1 Se at 2.54 Å and 1 K at 3.47 Å, where Se had 2 Ge at 2.42 to 2.46 Å and 1 K at 3.35 Å, and lies 0.4 Å off the site, and one Se atom has moved 0.9 Å towards the defect's site.", "At a charge of +3 it or the atoms near it can rearrange, but the best such structure that was found misses being stable by 0.40 eV where it comes nearest: it has 2 Se at 2.43 to 2.48 Å and 1 Ge at 2.50 Å, where Se had 2 Ge at 2.42 to 2.46 Å and 1 K at 3.35 Å (of which 1 K is now 3.65 Å away and 1 Ge is now 3.66 Å away), and lies 0.8 Å off the site, and one Se atom has moved 1.4 Å towards the defect's site.", "At a charge of −1 the defect can capture a hole from the valence-band top, which frees 1.37 eV. The atoms then move, by 3.7 amu^½ Å in mass-weighted distance, and give 0.43 eV to phonons, so the emission peaks at 0.94 eV. Of that relaxation, 0.18 eV is the correction for the cell's size, mostly for the ions' polarisation beyond it. The motion and its forces are only those within the cell. By the forces that set off that motion, the phonons' mean energy is 22 meV, and so the Huang–Rhys factor is 20. That makes the band 0.23 eV wide at half its height in the cold, and 0.36 eV at 300 K. The two states' parabolas cross 0.51 eV up, which is the classical barrier to capture without light. Any error in HSE06's gap passes into these energies. Stiff modes rule the phonons' mean energy, so the Huang–Rhys factor is a lower bound. The hole is taken from its band's edge, though by this method it first traps itself in this crystal, by 0.38 eV, which would lower the zero-phonon line by as much. In our tests in GaN, this method's emission peaks were 0.15 to 0.9 eV too low.", "At a charge of +3 at least one starting structure didn't settle, or rearranged the whole cell, and is left out.", "With the Fermi level less than 0.13 eV below the conduction-band bottom its energy is below zero, so it would form until it had pushed the Fermi level back.", "The size correction reaches 1.8 eV, so the energy at a charge of +3 is less sure. Only the nearest neighbours are listed, so longer bonds may be left out. HSE06 often makes so wide a gap too narrow, by a few tenths of an eV or, in the widest, by over 2 eV, so levels may lie further from one edge or both than is given, and one just inside the true gap may be missed. The edges' error also passes into the formation energies of charged states, and of those with a shallow or localised carrier."]}, "run_times": {"this_property": ["Our DFT code, r²SCAN single point, 2 runs (12 atoms): 11 s (36 k-points) and 33 s (120 k-points) on 4 vCPUs (Intel Xeon 6975P-C).", "Our DFT code, r²SCAN single point with band energies, 2 runs (12 atoms): 13 s (60 k-points, bands at 4 k-points) and 25 s (36 k-points, bands at 106 k-points) on 4 vCPUs.", "Our DFT code, r²SCAN single point with band energies, 2 runs (12 atoms, 36 k-points): 9 s (bands at 45 k-points) and 24 s (bands at 53 k-points) on 16 vCPUs (AMD EPYC).", "Our DFT code, HSE06 single point with band energies (12 atoms, 36 k-points, bands at 3 k-points): 1.9 min on 32 vCPUs (AMD EPYC).", "Our DFT code, r²SCAN DFPT Γ-point phonons, permittivity and Born charges with their ground state (12 atoms, 48 k-points, further k-points of its own for the field's response): 46 s on 16 vCPUs (AMD EPYC).", "pydefect, finite-size charge corrections, 20 runs: 2 to 3 s each on 4 vCPUs (AMD EPYC), summing to 44 s.", "Its runs, timed or not, include those on the perfect crystal, and any on an element, but not those behind its hull of competing phases."]}}